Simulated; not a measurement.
{"formula": "MgHgZn2S4", "space_group": "I-42m", "property": "surface energy and band edges", "of": {"face": "(1 0 2)", "termination": "MgHgZn2S4, with MgHgZn2S4 at 1.98 Å beneath it as cut"}, "method": {"name": "r²SCAN on a slab, with HSE06 for the band edges that are marked so", "program": "dft", "known_error": "In our tests on ten faces, ionisation energies were on average 0.4 eV off in HSE06 and 0.8 in r²SCAN, and up to 1.1 and 1.7 too low (MgO), and seven faces' affinities 0.3 and 0.4 eV off on average, and up to 0.9 and 1.2; the surface energy is untested."}, "notes": ["The cut breaks 4.5 Zn–S (2.35 Å), 2.3 Hg–S (2.55 Å) and 2.3 Mg–S (2.44 Å) bonds per nm², for the two new faces together.", "The slab is bare and stoichiometric. A learned potential (PET-OMat) chose its cut and starting positions, from which r²SCAN relaxed it, with its middle held. A reconstruction may have been missed.", "The values leave out spin–orbit coupling.", "The remaining notes are on the crystal's structure and ground state.", "The gap in r²SCAN is typically 20 to 30% too narrow, by our tests."], "structure": {"cell": {"a": 5.544, "c": 11.337}, "sites": [["Mg", "2a", 0, 0, 0], ["Hg", "2b", 0, 0, 0.5], ["Zn", "4d", 0, 0.5, 0.25], ["S", "8i", 0.2406, 0.2406, 0.1358]], "relaxed_in": "r²SCAN", "starting_structure": "a calculated one from the Alexandria database", "slab": {"atoms": 72, "thickness_A": 17.8, "surface_cell": {"a": 5.54, "b": 15.86, "gamma": 90.0}}}, "values": {"surface_energy_J_per_m2": 0.48, "ionisation_energy_eV": 6.28, "electron_affinity_eV": 4.22, "ionisation_energy_hse06_eV": 6.69, "electron_affinity_hse06_eV": 4.01, "gap_at_face_eV": 2.06, "tensile_surface_stress_averaged_over_directions_N_per_m": 0.1, "outer_atoms_move_out_from_slab_middle_A": {"S": 0.12, "Mg": -0.36, "Zn": -0.5, "Hg": -0.38}}, "ground_state": {"method": "r²SCAN", "program": "dft", "energy_above_hull_meV_per_atom": 31, "magnetic_order": "none"}, "run_times": {"this_property": ["The learned potential PET-OMat, first guess at the structure, which DFT may not use (8 atoms): 8 s on 4 vCPUs (AMD EPYC).", "The learned potential PET-OMat, screening and relaxations of candidate slabs, 3 runs (at most 128 atoms): from 39 s (1 face) to 3.9 min (13 faces) on 16 vCPUs, summing to 5.4 min.", "r²SCAN relaxation in a fixed cell, 6 runs (cell with vacuum): from 13 s (24 atoms, 9 k-points, 5 steps) to 83 s (72 atoms, 6 k-points, 6 steps) on 16 vCPUs, summing to 3.4 min.", "r²SCAN single point, 4 runs (cell with vacuum): from 21 s (40 atoms, 9 k-points) to 54 s (72 atoms, 8 k-points) on 16 vCPUs (AMD EPYC), summing to 2.1 min.", "r²SCAN single point, 9 runs: from 9 s (8 atoms, 63 k-points) to 65 s (48 atoms, 3 k-points, cell with vacuum) on 4 vCPUs, summing to 4.8 min.", "r²SCAN single point with band energies, 3 runs (cell with vacuum): from 35 s (32 atoms, 16 k-points, bands at 28 k-points) to 2.2 min (72 atoms, 8 k-points, bands at 18 k-points) on 16 vCPUs (AMD EPYC), summing to 3.5 min.", "r²SCAN single point with band energies (8 atoms, 75 k-points, bands at 1 k-point): 7 s on 4 vCPUs (AMD EPYC).", "HSE06 single point (8 atoms, 75 k-points): 14 s on 16 vCPUs (AMD EPYC).", "HSE06 single point, 3 runs (cell with vacuum): from 2.3 min (24 atoms, 4 k-points) to 26 min (48 atoms, 3 k-points) on 16 vCPUs (AMD EPYC), summing to 31 min.", "Together these used 13 vCPU-hours.", "These runs were for 3 cuts of its faces together."]}}